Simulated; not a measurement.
{"formula": "NaBa2NpO6", "space_group": "C2/m", "property": "relaxed structure and formation energy", "method": {"name": "r²SCAN", "program": "dft", "known_error": "On compounds of Pa to Cm in our tests, with or without rVV10, it missed over 50 measured formation enthalpies by 0.07 to 0.08 eV per atom and 147 volumes by 2.2% on average."}, "notes": ["A learned potential took the relaxation's first steps, and DFT finished it. No distortion of lower symmetry was looked for, except any that an order of spins or orbitals brings, so the crystal may be unstable against one.", "The values with spin–orbit coupling rest on a further run, with no atom moved. All the others leave it out. With Pa to Cm we haven't tested the coupling's effect on the formation energy against measurement, and it can differ much between functionals and between programs.", "The hull is built from a list of measured and predicted phases of these elements, in the same method. Most of those were relaxed by a learned potential and then loosely by DFT, which in a few left the potential's cell as it was.", "In our tests the cohesive energies of Th to Cm missed by up to 1 eV per atom.", "A label such as O1 counts that element's sites, in the structure's order.", "The formation energy is relative to bcc Na, bcc Ba, α-Np and O₂ molecules.", "Neptunium has no stable isotope, so this crystal is radioactive.", "Where empty 5f levels set the gap, that in r²SCAN can be far narrower than a hybrid functional's, and we haven't tested it against measurement.", "With spin–orbit coupling a gap in r²SCAN is usually too narrow, so it needn't be nearer the real one than the gap without."], "structure": {"cell": {"a": 10.526, "b": 6.027, "c": 6.159, "beta": 125.59}, "sites": [["Na", "2a", 0, 0, 0], ["Ba", "4i", 0.2514, 0, 0.7461], ["Np", "2d", 0, 0.5, 0.5], ["O", "4i", 0.2713, 0, 0.1997], ["O", "8j", 0.0391, 0.267, 0.3111]], "relaxed_in": "r²SCAN", "before_relaxation": {"source": "a calculated one from the Alexandria database", "space_group": "C2/m", "cell": {"a": 10.688, "b": 6.101, "c": 6.24, "beta": 125.4}, "sites": [["Na", "2a", 0, 0, 0], ["Ba", "4i", 0.2514, 0, 0.7435], ["Np", "2d", 0, 0.5, 0.5], ["O", "4i", 0.2745, 0, 0.1968], ["O", "8j", 0.0433, 0.2681, 0.3173]]}}, "values": {"formation_energy_eV_per_atom": -2.915, "energy_above_hull_meV_per_atom": 0, "cohesive_energy_eV_per_atom": 5.57, "band_gap_eV": 1.31, "gap_is_direct": true, "least_direct_gap_eV": 1.31, "density_g_per_cm3": 6.59, "volume_Å3_per_atom": 15.89, "magnetic_order": "none", "formation_energy_with_spin_orbit_eV_per_atom": -2.958, "band_gap_with_spin_orbit_eV": 1.03, "least_direct_gap_with_spin_orbit_eV": 1.03, "dimensions_of_bonding": 3, "is_polar": false, "nearest_neighbours_Å": {"Np–O": 2.01, "Na–O": 2.35, "Ba–O": 2.68}, "neighbours": {"Na": "6 O (4 at 2.35 and 2 at 2.36 Å) [NaO₆ octahedron, angles 87 to 93°]", "Ba": "11 O at 2.68 to 3.31 Å [1 more O at 3.49 Å]", "Np": "6 O at 2.01 Å [NpO₆ octahedron]", "O1": "1 Np at 2.01 Å, 1 Na at 2.36 Å and 3 Ba (1 at 2.68 and 2 at 3.06 Å)", "O2": "1 Np at 2.01 Å, 1 Na at 2.35 Å and 4 Ba (2 at 2.79 to 2.80 and 2 at 3.29 to 3.31 Å)"}, "shortest_distances_of_other_pairs_Å": {"Na–Ba": 3.69, "Ba–Np": 3.7}, "lowest_mixture_of_other_formulas": [{"formula": "Ba2NpO5", "space_group": "C2/c", "share_of_atoms": 0.64, "formation_energy_eV_per_atom": -3.254, "structure_is_from": "Alexandria"}, {"formula": "Na5NpO6", "space_group": "C2/m", "share_of_atoms": 0.24, "formation_energy_eV_per_atom": -2.271, "structure_is_from": "the Materials Project"}, {"formula": "BaO2", "space_group": "I4/mmm", "share_of_atoms": 0.12, "formation_energy_eV_per_atom": -2.087, "structure_is_from": "the Materials Project"}], "energy_above_that_mixture_meV_per_atom": -37}, "notes_on_the_results": {"notes": ["Through its 6 O, Na shares faces with 6 Ba, edges with 2 Ba, and corners with 6 Np. Through its 11 O, Ba shares faces with 3 Na, 4 Ba and 3 Np, edges with 1 Na, 2 Ba and 1 Np, and corners with 10 Ba. Through its 6 O, Np shares faces with 6 Ba, edges with 2 Ba, and corners with 6 Na.", "Another structure of this formula, one built by analogy with a form of NaBa₂UO₆, in space group Fm-3m, lies 17 meV per atom above the crystal.", "No moments survive from a start with parallel spins.", "The band gap is direct, at a point near k = (0, 0.56, 0). The conduction bands are as low at the zone-boundary point k = (0.5, 0.5, 0), to within 0.01 eV. Here k is in the reciprocal axes of the conventional cell."]}, "run_times": {"relaxation_and_ground_state": ["The learned potential PET-OMat, first guess at the structure, which DFT may not use (10 atoms): 12 s on 4 vCPUs (AMD EPYC).", "r²SCAN single point, 3 runs (10 atoms): from 11 s (48 k-points) to 54 s (4×4×4 k-mesh, spin-polarised) on 4 vCPUs (Intel Xeon), summing to 97 s.", "r²SCAN single point (10 atoms, 4×4×4 k-mesh, spin-polarised): 43 s on 16 vCPUs (Intel Xeon).", "r²SCAN relaxation (10 atoms, 4×4×4 k-mesh, 8 steps): 92 s on 4 vCPUs (Intel Xeon).", "r²SCAN single point with band energies (10 atoms, 4×4×4 k-mesh, bands at 135 k-points): 9 s on 16 vCPUs (Intel Xeon).", "r²SCAN single point with band energies (10 atoms, 4×4×4 k-mesh, bands at 57 k-points): 24 s on 4 vCPUs (Intel Xeon).", "r²SCAN+SOC single point with band energies, 2 runs (10 atoms, 48 k-points): 15 s (bands at 13 k-points) and 1.8 min (with a search for the band edges over many further k-points) on 16 vCPUs (Intel Xeon).", "Together these used 61 vCPU-minutes."]}}